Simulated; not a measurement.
{"formula": "LiPdF6", "space_group": "R-3", "property": "Bader charges", "method": {"name": "r²SCAN, with Bader's analysis of the density", "program": "our DFT code", "known_error": "In our tests on over 100 crystals, our DFT code's and VASP's mean charges of an element differed by 0.01 e in the median, and by about 0.3 e at most, in perchlorates, where our DFT code's match a calculation with all the electrons."}, "notes": ["A Bader charge is not an oxidation state: in a salt it's usually smaller, and in an alloy it also counts how the atoms share the space.", "Our own script averages the atoms' charges, and gives any maximum of the density on a bond between two like atoms of a non-metal or metalloid to those atoms.", "Electrons between the atoms, as in an electride, count as an atom's unless the density has a maximum there.", "The remaining notes are on the crystal's structure and ground state.", "Without a U, r²SCAN can turn an insulating oxide or halide with moments into a metal.", "r²SCAN can give a metal moments that are too large, or that the real one lacks, and can choose the wrong order."], "caution": "The crystal's structure or ground state is in some doubt; see the notes after the results.", "values": {"mean_charges_e": {"Li": 0.93, "Pd": 2.09, "F": -0.5}, "mean_basin_volumes_Å3": {"Li": 2.9, "Pd": 9.6, "F": 13.4}}, "structure": {"cell": {"a": 4.908, "c": 13.351}, "sites": [["Li", "3a", 0, 0, 0], ["Pd", "3b", 0, 0, 0.5], ["F", "18f", 0.0139, 0.3611, 0.2479]], "relaxed_in": "r²SCAN", "starting_structure": "a calculated one, made by putting other elements into a structure from the Materials Project or the Crystallography Open Database and relaxing it with the learned potential PET-OMat"}, "ground_state": {"method": "r²SCAN", "program": "our DFT code", "energy_above_hull_meV_per_atom": 0, "magnetic_order": "ferromagnetic"}, "notes_on_the_results": {"notes": ["The remaining notes are on the crystal's structure and ground state.", "The Pd ions lie on a symmetry axis and, by a rough count from the net moment, may have their d level partly filled. Uniform strains that split it led to no clearly lower state, but no run started from a Jahn–Teller distortion that alternates from ion to ion. So r²SCAN could have missed a gap that needs such a distortion, or an order of the orbitals or charges."]}, "run_times": {"this_property": ["Our DFT code, r²SCAN single point with Bader charges (8 atoms, 1,024 k-points, spin-polarised): 22 s on 16 vCPUs (Intel Xeon)."]}}